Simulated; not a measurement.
{"formula": "TaPd5Pt6", "space_group": "Immm", "property": "plasma frequency and Fermi velocity", "method": {"name": "r²SCAN", "program": "The DFT code and BoltzTraP2 26.3.1", "known_error": "In our tests on 28 metals, its plasma frequencies missed the measured ones by 13% in the median and were mostly too high, most of all in the magnets Fe and FeSn, at 1.7 and 2.6 times the measured."}, "notes": ["The sums over the Fermi surface are at 300 K, without spin–orbit coupling. The plasma frequency is Drude's, unscreened. All electrons are taken to have one mean free path λ, which isn't calculated. Correlations that make electrons heavier are left out."], "caution": "Some of these results are doubtful; see the notes after them.", "structure": {"cell": {"a": 3.914, "b": 7.93, "c": 11.762}, "sites": [["Ta", "2a", 0, 0, 0], ["Pd", "2d", 0.5, 0, 0.5], ["Pd", "4i", 0, 0, 0.3363], ["Pd", "4j", 0.5, 0, 0.1658], ["Pt", "4h", 0, 0.2581, 0.5], ["Pt", "8l", 0, 0.2458, 0.1655]], "relaxed_in": "r²SCAN", "starting_structure": "a calculated one from the Alexandria database"}, "values": {"plasma_frequency_eV": 4.08, "rms_fermi_velocity_1e5_m_per_s": 3.0, "resistivity_times_mean_free_path_1e-16_ohm_m2": 10.4, "lowest_plasma_frequency_eV": 3.88, "highest_plasma_frequency_eV": 4.31, "resistivity_times_mean_free_path_along_best_axis_1e-16_ohm_m2": 9.13, "resistivity_times_mean_free_path_along_worst_axis_1e-16_ohm_m2": 12.1}, "ground_state": {"method": "r²SCAN", "program": "dft", "energy_above_hull_meV_per_atom": 0, "magnetic_order": "none"}, "notes_on_the_results": {"notes": ["The plasma frequency is 4.31 eV along a, 4.04 along b and 3.88 along c, with a root mean square of 4.08. On their own k-mesh, these sums have 1.07 states per eV and atom at the Fermi level.", "The resistivity times λ is 9.13 × 10⁻¹⁶ Ω m² along a, 10.3 along b and 12.1 along c, with a harmonic mean of 10.4.", "A check of the slopes at some points suggests that the interpolation makes the plasma frequency about 3% too low."]}, "run_times": {"this_property": ["r²SCAN single point with band energies, 29 runs (12 atoms, 288 k-points): from 11 s (bands at 76 k-points) to 57 s (bands at 800 k-points) on 16 vCPUs (AMD EPYC), summing to 21 min.", "BoltzTraP2, band interpolation and Boltzmann transport, 4 runs (12 atoms): from 3 s (9 bands, 76 irreducible k-points) to 12 s (10 bands, 1,319 irreducible k-points) on 4 vCPUs (AMD EPYC), summing to 26 s.", "BoltzTraP2, band interpolation and Boltzmann transport, 2 runs (12 atoms, 10 bands): 50 s (3,789 irreducible k-points) and 6.1 min (11,197 irreducible k-points) on 32 vCPUs (AMD EPYC).", "Together these used 9.3 vCPU-hours."]}}